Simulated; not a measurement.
{"formula": "Ba9Y2Si6O24", "space_group": "R-3", "property": "band gap", "method": {"name": "HSE06, without phonons or spin–orbit coupling, but for the values that name the coupling", "program": "dft"}, "notes": ["Coordinates of k are in the reciprocal axes of the conventional cell."], "structure": {"cell": {"a": 10.039, "c": 22.222}, "sites": [["Ba", "3a", 0, 0, 0], ["Ba", "6c", 0, 0, 0.3374], ["Ba", "18f", 0.0034, 0.3061, 0.5575], ["Y", "6c", 0, 0, 0.1642], ["Si", "18f", 0.0049, 0.3531, 0.4067], ["O", "18f", 0.0032, 0.1952, 0.4254], ["O", "18f", 0.0073, 0.1823, 0.7778], ["O", "18f", 0.0069, 0.8275, 0.8987], ["O", "18f", 0.0253, 0.3974, 0.3366]], "relaxed_in": "r²SCAN", "starting_structure": "a calculated one from the Materials Project"}, "values": {"band_gap_eV": 6.27, "gap_type": "indirect", "valence_top_at": "zone-boundary point k = (0, 0.5, 1)", "conduction_bottom_at": "Γ", "least_direct_gap_eV": 6.41, "least_direct_gap_at": "Γ", "band_gap_with_spin_orbit_eV": 6.27}, "ground_state": {"method": "r²SCAN", "program": "dft", "energy_above_hull_meV_per_atom": 5, "band_gap_eV": 5.32, "magnetic_order": "none"}, "notes_on_the_results": {"notes": ["Spin–orbit coupling doesn't change the gap in r²SCAN on this structure, and so is taken not to change HSE06's."], "on_the_method": {"known_error": "In our tests on 19 crystals other than halides to which it gave over 6 eV, HSE06 missed the measured gap, mostly an edge of absorption, by 0.65 eV on average, and was usually too narrow."}}, "run_times": {"this_property": ["HSE06 single point (41 atoms, 2×2×2 k-mesh): 30 s on 16 vCPUs (AMD EPYC).", "r²SCAN+SOC single point with band energies (41 atoms, 16 k-points, with a search for the band edges over many further k-points): 37 s on 16 vCPUs (AMD EPYC).", "Together these used 18 vCPU-minutes.", "Of these, the runs added for a study of the band edges with spin–orbit coupling (methods run: r²SCAN+SOC) used 9.9 vCPU-minutes.", "A calculation may also rest on runs that weren't added for it."]}}